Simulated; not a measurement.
{"formula": "SrZn2Ga2", "space_group": "I4/mmm", "property": "electric field gradients and quadrupole couplings", "method": {"name": "r²SCAN", "program": "dft", "known_error": "In our tests on 74 crystals, 83 quadrupole couplings of various elements lay typically 10% from the measured ones, and within 25% four times in five, though small ones can be far off."}, "notes": ["The gradients are for atoms at rest. Vzz is the tensor's principal value of largest size. A coupling is the size of eQVzz/h, for the isotope's tabulated quadrupole moment Q (Stone, IAEA, INDC(NDS)-0833, 2021)."], "caution": "Some of these results are doubtful; see the notes after them.", "values": {"sites": {"Sr": {"Vzz_1e21_V_per_m2": 2.58, "asymmetry": 0.0, "isotope": "87Sr", "quadrupole_coupling_size_MHz": 19.0, "highest_NQR_line_MHz": 3.17}, "Zn": {"Vzz_1e21_V_per_m2": -1.47, "asymmetry": 0.0, "isotope": "67Zn", "quadrupole_coupling_size_MHz": 4.34, "highest_NQR_line_MHz": 1.3}, "Ga": {"Vzz_1e21_V_per_m2": -5.42, "asymmetry": 0.0, "Vzz_axis": "along c", "isotope": "69Ga", "quadrupole_coupling_size_MHz": 22.4, "highest_NQR_line_MHz": 11.2}}}, "structure": {"cell": {"a": 4.281, "c": 11.012}, "sites": [["Sr", "2a", 0, 0, 0], ["Zn", "4e", 0, 0, 0.3853], ["Ga", "4d", 0, 0.5, 0.25]], "relaxed_in": "r²SCAN", "starting_structure": "a calculated one from the Open Quantum Materials Database"}, "ground_state": {"method": "r²SCAN", "program": "dft", "energy_above_hull_meV_per_atom": 38, "magnetic_order": "none"}, "notes_on_the_results": {"notes": ["By Löwdin's projections, Ga's p orbital along the axis of Vzz holds 1.02 electrons, and the two across it 0.77 each on average. These counts move charge from anions to cations, so they compare only between sites with like neighbours, and to about 0.03 electron. They can explain a change of tens of percent in a gradient, but no smaller one.", "At Sr and Zn, a coarser mesh of k-points may change the gradient by up to a quarter, or by 0.04 × 10²¹ V/m² where it is small.", "The remaining notes are on the crystal's structure and ground state.", "The crystal lies 38 meV per atom above another structure of this formula, one built by analogy with a form of SrCd₂Ga₂, in space group I4/mmm too but with its atoms arranged differently."]}, "run_times": {"this_property": ["r²SCAN single point with electric field gradients, 2 runs (5 atoms): 12 s (1,944 k-points) and 16 s (4,000 k-points) on 4 vCPUs (AMD EPYC).", "r²SCAN single point (5 atoms, 864 k-points): 9 s on 4 vCPUs (AMD EPYC).", "Together these used 2.5 vCPU-minutes."]}}